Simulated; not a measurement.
{"formula": "AuSnSb2", "space_group": "Cmmm", "property": "relaxed structure and formation energy", "method": {"name": "r²SCAN+rVV10", "program": "dft"}, "notes": ["A learned potential took the relaxation's first steps, and DFT finished it. No distortion of lower symmetry was looked for, except any that an order of spins or orbitals brings, so the crystal may be unstable against one.", "The values with spin–orbit coupling rest on a further run, with no atom moved. All the others leave it out.", "The hull is built from a list of measured and predicted phases of these elements, in the same method. Most of those were relaxed by a learned potential and then loosely by DFT, which in a few left the potential's cell as it was.", "In our tests the cohesive energies of 22 transition metals missed by 0.4 eV per atom on average, and a compound carries its elements' errors in proportion.", "The states at the Fermi level are averaged over about 0.1 eV.", "The formation energy is relative to fcc Au, grey Sn and rhombohedral Sb.", "Our list of phases has no other structure of this formula, so none was compared."], "structure": {"cell": {"a": 5.904, "b": 8.298, "c": 4.148}, "sites": [["Au", "2a", 0, 0, 0], ["Sn", "2b", 0.5, 0, 0], ["Sb", "4j", 0, 0.2243, 0.5]], "relaxed_in": "r²SCAN+rVV10", "before_relaxation": {"source": "a calculated one from the Alexandria database", "space_group": "P2/m", "cell": {"a": 5.143, "b": 4.207, "c": 5.189, "beta": 108.16}, "sites": [["Au", "1a", 0, 0, 0], ["Sn", "1g", 0.5, 0, 0.5], ["Sb", "2n", 0.2331, 0.5, 0.7895]]}}, "values": {"formation_energy_eV_per_atom": -0.001, "energy_above_hull_meV_per_atom": 88, "cohesive_energy_eV_per_atom": 3.22, "band_gap_eV": 0.0, "states_at_fermi_level_per_eV_per_atom": 0.44, "unenhanced_sommerfeld_coefficient_mJ_per_K2_per_mol_of_atoms": 1.05, "density_g_per_cm3": 9.14, "volume_Å3_per_atom": 25.4, "magnetic_order": "none", "formation_energy_with_spin_orbit_eV_per_atom": -0.006, "band_gap_with_spin_orbit_eV": 0.0, "states_at_fermi_level_with_spin_orbit_per_eV_per_atom": 0.44, "dimensions_of_bonding": 3, "is_polar": false, "nearest_neighbours_Å": {"Au–Sb": 2.79, "Au–Sn": 2.95}, "neighbours": {"Au": "4 Sb at 2.79 Å and 2 Sn at 2.95 Å", "Sn": "2 Au at 2.95 Å and 4 Sb at 3.09 Å", "Sb": "2 Au at 2.79 Å, 2 Sb at 2.98 Å and 2 Sn at 3.09 Å"}, "lowest_mixture_of_other_formulas": [{"formula": "AuSnSb", "space_group": "Pbca", "share_of_atoms": 0.75, "formation_energy_eV_per_atom": -0.118, "structure_is_by_analogy": true}, {"formula": "Sb", "share_of_atoms": 0.25}], "energy_above_that_mixture_meV_per_atom": 88}, "notes_on_the_results": {"notes": ["The crystal's relaxation began in space group P2/m with 4 atoms in the primitive cell, and ended within 0.03 Å of the higher symmetry of space group Cmmm.", "No lower state came from starting with parallel or opposed spins."], "on_the_method": {"known_error": "On compounds with a large volume per atom in our tests, it missed measured formation enthalpies by 0.06 eV per atom and volumes by 1.7% on average. Its competing phases and elements may have used any of our builds. Put on one zero, their energies agreed within 0.13 meV per atom in nine of ten, but about one magnetic run in fifty ended in another state."}}, "run_times": {"relaxation_and_ground_state": ["The learned potential PET-MAD, first guess at the structure, which DFT may not use (4 atoms): 14 s on 4 vCPUs (AMD EPYC).", "r²SCAN+rVV10 single point, 7 runs (4 atoms): from 10 s (288 k-points, light settings) to 14 s (288 k-points, spin-polarised, light settings) on 4 vCPUs (AMD EPYC), summing to 81 s.", "r²SCAN+rVV10 single point, 4 runs (8 atoms, spin-polarised, light settings): from 7 s (144 k-points) to 13 s (168 k-points) on 16 vCPUs (AMD EPYC), summing to 38 s.", "r²SCAN+rVV10 relaxation, 2 runs (4 atoms): 14 s (350 k-points, 11 steps) and 44 s (2,016 k-points, 7 steps) on 16 vCPUs (AMD EPYC).", "r²SCAN+rVV10 single point with band energies (4 atoms, 420 k-points, bands at 585 k-points): 9 s on 16 vCPUs (AMD EPYC).", "r²SCAN+rVV10 single point with density of states (4 atoms, 1,408 k-points): 12 s on 16 vCPUs (AMD EPYC).", "r²SCAN+rVV10+SOC single point with density of states (4 atoms, 1,408 k-points): 42 s on 16 vCPUs (AMD EPYC).", "Together these used 49 vCPU-minutes."]}}